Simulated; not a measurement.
{"formula": "FeCo2RhN", "space_group": "P4/mmm", "property": "magnetocrystalline anisotropy and orbital moments", "method": {"name": "r²SCAN with spin–orbit coupling, in the projected form, by second variation, summed by tetrahedra, without the spins' canting", "program": "dft", "known_error": "On 20 ferromagnetic metals in our tests, given their measured structures and orders, it had the measured easy direction for 16 and the anisotropy constant within a factor of two for 10, but another order can reverse its sign. r²SCAN has no unique form for spins that can tilt. On 60 random magnets with small cells, in the DFT code but with smearing, older PAW data and coarser k-meshes, the spin–orbit part in its multicollinear form, which we trust less, differed from the projected form's by a median of 21%, and had the other sign for 6."}, "notes": ["The anisotropy field is 2K/M, the magnetic hardness is √(K/μ₀M²), and the bound on the energy product is for a coercivity as large as that field.", "The anisotropy is for 0 K, and includes the dipolar energy. We haven't tested the orbital moments against measurements.", "The remaining notes are on the crystal's structure and ground state.", "r²SCAN can give a metal moments that are too large, or that the real one lacks, and can choose the wrong order."], "caution": "The crystal's structure or ground state is in some doubt; see the notes after the results.", "structure": {"cell": {"a": 3.743, "c": 3.878}, "sites": [["Fe", "1a", 0, 0, 0], ["Co", "2e", 0, 0.5, 0.5], ["Rh", "1c", 0.5, 0.5, 0], ["N", "1b", 0, 0, 0.5]], "relaxed_in": "r²SCAN", "starting_structure": "a calculated one from the Alexandria database"}, "values": {"anisotropy_constant_MJ_per_m3": 0.84, "anisotropy_energy_meV_per_magnetic_atom": 0.095, "easy_axis": "c", "direction_is_clear_of_the_k_point_error": true, "anisotropy_field_T": 1.3, "magnetic_hardness_parameter": 0.64, "bound_on_the_energy_product_kJ_per_m3": 512, "spin_magnetisation_T": 1.6, "orbital_moments_μB": {"spins along c": {"Fe": 0.061, "Co": 0.057, "Rh": 0.098, "N": 0.004}, "spins along a": {"Fe": 0.042, "Co": 0.065, "Rh": 0.095, "N": 0.004}}}, "ground_state": {"method": "r²SCAN", "program": "dft", "energy_above_hull_meV_per_atom": 56, "magnetic_order": "ferromagnetic"}, "notes_on_the_results": {"notes": ["Spin–orbit coupling is added to the collinear state by second variation. In r²SCAN the spin moments within atomic spheres are Fe 2.84, Co 1.70, Rh 1.04, N 0.11 μB. The magnetic atoms are taken to be those of Fe and Co.", "The easy axis is c. Spins at right angles to it, along a, cost 0.095 meV per magnetic atom more, so K = 0.84 MJ/m³, to within about 0.10 from the k-points and how they are summed.", "In meV per magnetic atom, the energy along a less that along c is made of +0.066 from spin–orbit coupling in second variation with smearing, +0.022 from removing the smearing and +0.007 from the dipolar fields between the atoms (without a sample's shape). Half the change in each element's spin–orbit energy is Fe +0.042, Co −0.040, Rh +0.056, N +0.000. That splits what two elements cause together equally between them, and would add up to the first part if second order were exact.", "Orbital moments are means over a site's atoms, projected on orthogonalised (Löwdin) atomic orbitals, in second variation, and positive where parallel to the atom's spin.", "The dipolar part is summed over the spin density of the run without spin–orbit coupling. It leaves out each atom's field on itself, taking an atom to be all the points that lie nearest to it. With touching spheres as the atoms, it would be +0.005 meV per magnetic atom, in place of +0.007.", "In its projected form, r²SCAN sees the spin density only along the direction that is being tested, so a tilt of the spins away from that direction has no exchange field. Symmetry lets the spins cant when they lie along some of these directions. The projected form leaves out the energy of that canting, which can exceed the whole anisotropy, and reverse its sign.", "The finest k-mesh has 18,522 points. The directions' energies are summed on it by tetrahedra, which have no smearing but converge more slowly with the k-mesh. The density, the spin and orbital moments and the elements' shares have a Gaussian smearing of 0.1 eV. The PAW data and the cutoff, of 561 eV, are the defaults of the DFT code.", "The remaining notes are on the crystal's structure and ground state.", "The ground state leaves out spin–orbit coupling, which is strong on Rh, and can change or remove the moments, and with them the order and any gap."]}, "run_times": {"this_property": ["r²SCAN single point (5 atoms, 686 k-points, spin-polarised): 9 s on 4 vCPUs (Intel Xeon).", "NumPy and SciPy, dipolar sum over the spin density: 1 s on 4 vCPUs (Intel Xeon).", "r²SCAN single point with force-theorem magnetic anisotropy, continued from the converged state, 2 runs (5 atoms, 686 k-points, spin-polarised): 59 s (5,488-point k-mesh for the non-self-consistent bands) and 1.9 min (18,522-point k-mesh for the non-self-consistent bands) on 4 vCPUs (Intel Xeon).", "Together these used 12 vCPU-minutes."]}}